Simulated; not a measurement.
{"material": "amorphous Ta₆₀Hf₄₀ oxide", "family": "amorphous high-κ oxides", "design": {"base": "Ta", "second": "Hf", "second_percent": 40, "third": null, "third_percent": 0, "fourth": null, "fourth_percent": 0, "nitrogen": 0}, "nominal_atomic_percent": {"Hf": 12.12, "O": 69.7, "Ta": 18.18}, "method": "One cell of this glass, which learned potentials quenched from the melt and DFT then relaxed. One cell's values scatter about the glass's. Springs kept the hot anions from pairing. So fast a quench leaves more disorder than a real glass has, and the composition may really crystallise or unmix. VASP then calculated the cells in r²SCAN+rVV10 at one k-point, without spin. A cell counts as relaxed if no force is over 0.15 eV/Å. A learned potential proposes how the ions follow a strain or a field, and directions in which it slides are pinned. That can leave one cell's modulus a fifth too high. The moduli are Voigt's averages, an upper bound. Neighbours are counted within 1.32 times the cation's usual distance to its three nearest anions, and their means are over the cations. The mean bond length averages each kind of bond's median. The formation energy is from the elements' crystals and molecules, whose runs had their own cutoff and k-meshes, with no correction. The electrons' responses are plain r²SCAN's. The spectrum is of independent electrons on a finer mesh, with the empty bands raised by HSE06's shift. Tauc's line is fitted where α is 30,000 to 200,000 per cm, and no gap is given where it ends well below the cells' lowest transitions. The index is at 633 nm, from ε∞ in a finite field, with that spectrum's dispersion.", "check_against_measurements": {"summary": "Against measurements on dense films and bulk glasses of oxides and oxynitrides, this method's mean error, and its root-mean-square error in a change, were: density 1% low and 5% (45 cases); Young's modulus 18% low and 21% (29 cases); index 1% high and 3% (34 cases); dielectric constant κ 3% low and 37% (76 cases); Tauc gap 13% low and 23% (31 cases, and 1 with no value). Over amorphous materials of all sorts, they were 1% high and 2% for 50 bond lengths, and 1% high and 13% for 53 coordination numbers. No formation energy or thermal conductivity was compared.", "properties": {"density": {"bar": "met", "least_change_taken_as_resolved": "12%"}, "Young's modulus": {"bar": "missed, with an error in a change of 21% (23% among films), against a bar of 11% and 64% for predicting no change", "least_change_taken_as_resolved": "26%"}, "refractive index": {"bar": "missed, with an error in a change of 4.1% among films, against a bar of 3.5% and 19% for predicting no change", "least_change_taken_as_resolved": "7%"}, "dielectric constant κ": {"bar": "missed, with an error in a change of 37% (45% among films), against a bar of 15% and 90% for predicting no change", "least_change_taken_as_resolved": "57%"}, "Tauc gap": {"bar": "missed, with an error in a change of 23%, against a bar of 9% and 39% for predicting no change", "least_change_taken_as_resolved": "26%"}, "mean bond length": {"bar": "missed, with an error in a change of 2.7% among films, against a bar of 2% and 22% for predicting no change", "least_change_taken_as_resolved": "4%"}, "mean coordination number": {"bar": "missed, with an error in a change of 13% (15% among films), against a bar of 10% and 69% for predicting no change", "least_change_taken_as_resolved": "17%"}}}, "atoms_in_the_cell": {"Hf": 12, "O": 69, "Ta": 18}, "density_g_per_cm3": 8.403, "youngs_modulus_gpa": 121.509, "mean_coordination": 6.267, "mean_bond_length_angstrom": 2.035, "formation_energy_ev_per_atom": -3.275, "static_dielectric_constant": 21.653, "refractive_index": 2.128, "tauc_gap_ev": 4.486, "bulk_modulus_gpa": 98.755, "shear_modulus_gpa": 46.917, "electronic_dielectric_constant": 4.356, "hse06_gap_between_levels_at_gamma_ev": 4.529, "failures": [], "structure_from_the_learned_potential": {"cubic_cell_side_angstrom": 11.029, "positions_angstrom": {"Hf": [[6.157, 2.245, 10.524], [1.122, 1.744, 8.812], [2.279, 5.053, 2.115], [8.25, 3.622, 5.569], [2.789, 7.57, 4.203], [8.206, 1.114, 7.866], [6.262, 1.301, 4.962], [7.56, 4.257, 2.465], [8.362, 1.15, 2.284], [5.522, 10.123, 10.843], [7.576, 6.978, 0.395], [7.687, 4.776, 8.561]], "O": [[6.279, 8.077, 7.568], [5.908, 5.797, 0.33], [7.145, 7.459, 4.972], [0.11, 3.12, 9.895], [4.188, 5.967, 8.779], [8.506, 3.219, 7.556], [0.729, 3.915, 1.425], [7.056, 2.653, 1.229], [6.039, 3.97, 9.294], [8.94, 10.052, 2.735], [10.107, 1.247, 3.511], [3.811, 7.855, 6.03], [10.405, 5.464, 6.133], [3.055, 1.861, 8.124], [3.792, 9.307, 10.277], [7.092, 8.03, 2.07], [2.092, 1.522, 10.816], [4.223, 3.192, 10.739], [6.764, 8.637, 10.212], [1.39, 0.91, 5.214], [1.888, 6.279, 5.522], [11.005, 5.903, 10.99], [9.456, 7.879, 0.706], [3.028, 5.622, 0.326], [4.772, 8.313, 3.848], [3.689, 10.012, 7.738], [1.302, 10.76, 8.893], [1.536, 1.955, 2.799], [0.714, 2.728, 6.917], [9.249, 9.498, 9.775], [9.843, 0.645, 0.779], [10.388, 3.12, 4.998], [0.053, 9.345, 1.731], [8.567, 5.46, 1.245], [7.786, 10.197, 7.721], [5.89, 4.89, 3.264], [7.726, 2.596, 3.722], [9.887, 7.733, 4.216], [1.525, 7.026, 2.233], [5.308, 0.531, 9.344], [3.466, 3.454, 2.098], [8.574, 5.113, 4.161], [1.238, 8.403, 10.461], [2.828, 3.381, 5.012], [0.896, 4.527, 3.807], [4.517, 5.374, 6.101], [4.952, 0.989, 0.673], [3.417, 0.569, 2.721], [6.237, 3.42, 5.602], [7.453, 10.655, 0.784], [8.711, 4.123, 10.088], [4.832, 2.362, 3.947], [8.046, 6.635, 9.371], [1.959, 4.815, 7.478], [4.96, 9.603, 1.657], [8.46, 1.42, 5.753], [2.156, 7.711, 8.034], [9.497, 3.122, 1.781], [6.2, 1.233, 7.058], [9.02, 7.79, 7.06], [6.154, 10.014, 5.221], [1.395, 8.995, 4.072], [3.506, 5.729, 3.575], [7.772, 5.442, 6.616], [10.284, 0.918, 7.654], [10.296, 10.385, 5.301], [4.157, 0.713, 5.633], [6.696, 0.257, 3.215], [7.765, 1.53, 9.695]], "Ta": [[3.287, 1.813, 1.145], [8.013, 8.57, 8.547], [4.393, 0.689, 7.643], [8.888, 6.65, 5.531], [10.589, 1.218, 5.764], [3.115, 6.259, 7.188], [9.249, 9.963, 0.617], [4.507, 5.053, 10.389], [2.965, 1.513, 4.289], [0.372, 7.603, 0.804], [2.385, 9.262, 9.074], [5.715, 8.321, 5.829], [4.682, 4.267, 4.56], [6.164, 9.356, 2.972], [11.022, 2.93, 3.028], [0.918, 4.411, 5.849], [10.568, 9.386, 3.734], [10.236, 4.167, 0.101]]}}, "structure_relaxed_by_dft": {"cubic_cell_side_angstrom": 10.872, "positions_angstrom": {"Hf": [[6.06, 2.216, 10.462], [1.096, 1.585, 8.635], [1.984, 5.042, 1.915], [8.182, 3.716, 5.435], [2.765, 7.497, 4.109], [8.063, 1.315, 7.895], [6.174, 1.39, 4.975], [7.471, 4.205, 2.402], [8.088, 1.046, 2.24], [5.452, 9.969, 10.83], [7.416, 6.845, 0.398], [7.845, 4.698, 8.537]], "O": [[6.299, 8.043, 7.618], [5.517, 6.196, 0.285], [7.0, 7.891, 5.007], [10.777, 2.663, 9.781], [4.122, 5.774, 8.517], [8.614, 3.291, 7.335], [0.83, 3.436, 1.145], [6.817, 2.555, 1.366], [6.109, 4.111, 9.466], [8.444, 9.647, 2.517], [9.948, 0.874, 3.435], [3.697, 7.566, 5.975], [10.062, 5.284, 5.83], [3.113, 1.765, 8.088], [3.879, 9.037, 10.055], [7.126, 7.33, 2.347], [2.094, 1.324, 10.596], [4.201, 3.143, 10.719], [7.135, 8.748, 10.421], [1.262, 0.689, 5.081], [1.737, 6.101, 5.295], [0.141, 5.681, 0.702], [9.31, 7.687, 0.704], [2.799, 5.461, 0.136], [4.745, 8.564, 4.106], [3.975, 9.664, 7.497], [1.428, 10.462, 8.491], [1.514, 1.666, 2.608], [0.647, 2.553, 6.742], [9.513, 9.296, 9.574], [9.657, 0.549, 0.83], [10.219, 2.93, 4.771], [10.851, 9.309, 1.726], [8.237, 4.988, 0.659], [7.644, 10.248, 8.039], [5.696, 4.78, 2.883], [7.742, 2.572, 3.65], [9.688, 7.73, 4.113], [1.645, 7.14, 2.253], [5.495, 0.541, 9.257], [3.285, 3.481, 2.197], [8.268, 5.247, 4.013], [1.272, 8.239, 10.289], [2.54, 3.231, 4.781], [0.655, 4.391, 3.473], [4.219, 5.033, 5.817], [4.765, 0.873, 0.716], [3.365, 0.386, 2.69], [6.17, 3.515, 5.283], [7.279, 0.099, 0.521], [9.654, 4.906, 9.324], [4.717, 2.23, 3.791], [7.799, 6.654, 9.22], [1.698, 4.656, 7.312], [5.357, 9.138, 1.721], [8.286, 1.43, 5.762], [2.062, 7.482, 7.842], [9.323, 3.015, 1.678], [6.086, 1.704, 7.118], [9.048, 7.806, 6.937], [6.015, 10.332, 5.91], [1.296, 8.926, 4.11], [3.375, 5.713, 3.353], [7.612, 5.501, 6.6], [10.076, 0.838, 7.659], [9.949, 10.12, 5.413], [4.035, 0.83, 5.653], [6.652, 0.086, 3.446], [7.892, 2.36, 9.579]], "Ta": [[3.128, 1.782, 1.158], [8.104, 8.489, 8.443], [4.498, 0.682, 7.573], [8.586, 6.738, 5.403], [10.338, 1.116, 5.748], [3.0, 5.959, 6.976], [8.94, 9.771, 0.467], [4.433, 5.046, 10.213], [2.847, 1.337, 4.227], [0.384, 7.607, 0.885], [2.415, 8.957, 8.885], [5.337, 8.646, 6.162], [4.447, 4.135, 4.133], [6.476, 8.893, 3.162], [10.842, 2.65, 2.821], [0.788, 4.289, 5.61], [10.405, 9.422, 3.717], [10.109, 4.023, 0.02]]}}, "run_times": ["melt and quench on the learned potential PET-MAD-S 1.6 (with VASP's single points, to correct its pressure), 6 runs (99 atoms): 3,918 to 11,930 s each on 4 vCPUs (AMD EPYC, Intel Xeon).", "r²SCAN+rVV10 relaxation in VASP, 6 runs (99 atoms): 407 to 1,734 s each on 16 vCPUs (AMD EPYC, Intel Xeon).", "r²SCAN response to a field in VASP, 4 runs (99 atoms): 986 to 2,959 s each on 16 vCPUs (AMD EPYC, Intel Xeon).", "r²SCAN+rVV10 force constants in VASP, 4 runs (99 atoms): 573 to 1,323 s each on 16 vCPUs (AMD EPYC, Intel Xeon).", "r²SCAN+rVV10 elastic constants in VASP, 5 runs (99 atoms): 855 to 2,000 s each on 16 vCPUs (AMD EPYC, Intel Xeon).", "HSE06 levels in VASP, 4 runs (99 atoms): 270 to 318 s each on 16 vCPUs (AMD EPYC).", "r²SCAN optical spectrum in VASP, 4 runs (99 atoms): 455 to 3,308 s each on 16 vCPUs (AMD EPYC, Intel Xeon).", "r²SCAN+rVV10 elastic constants in VASP, with no result: 1,733 s on 16 vCPUs (AMD EPYC)."]}